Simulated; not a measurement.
{"formula": "V3GaN", "space_group": "Cmcm", "property": "phonon-limited electrical resistivity", "method": {"name": "An attempt at harmonic phonons and their coupling to each spin's electrons by linear response in PBEsol, without spin–orbit coupling", "program": "dft", "known_error": "It leaves out magnons and disorder of the spins, and in our tests it gave 0.24 to 0.79 times the measured resistivities of seven magnets that are ordered at 300 K, and Fe's current a polarisation of 21%, against 77% measured in a film (arXiv:2412.20531)."}, "notes": ["It's in PBEsol since we don't run r²SCAN's linear response on magnets."], "caution": "The crystal's structure or ground state is in some doubt; see the notes after the results.", "structure": {"cell": {"a": 2.972, "b": 10.167, "c": 7.836}, "sites": [["V", "4c", 0, 0.0326, 0.25], ["V", "8f", 0, 0.3737, 0.0464], ["Ga", "4c", 0, 0.741, 0.25], ["N", "4a", 0, 0, 0]], "relaxed_in": "r²SCAN", "starting_structure": "a calculated one from the Materials Project"}, "values": {"resistivity_300K_microohm_cm": null}, "ground_state": {"method": "r²SCAN", "program": "dft", "energy_above_hull_meV_per_atom": 4, "magnetic_order": "antiferromagnetic", "kind_of_order_is_decided_in_this_method": false}, "notes_on_the_results": {"notes": ["No value is given. PBEsol loses its moments, so the response would be of another state than the ground state's. Either state may be the real one.", "The remaining notes are on the crystal's structure and ground state.", "The magnetic order is undecided, since the lowest states are too close to rank with confidence. DFT often gives a metal weak moments that the real one lacks, so this one's may not be real."]}, "run_times": {"this_property": ["PBEsol single point, 3 runs (10 atoms): from 23 s (96 k-points, spin-polarised) to 90 s (800 k-points, spin-polarised) on 4 vCPUs (Intel Xeon), summing to 2.4 min.", "PBEsol relaxation (10 atoms, 320 k-points, 7 steps): 36 s on 4 vCPUs (Intel Xeon).", "Together these used 12 vCPU-minutes."]}}